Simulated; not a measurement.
{"formula": "Sc2Ni9Sn", "space_group": "P4/mmm", "property": "magnetocrystalline anisotropy and orbital moments", "method": {"name": "r²SCAN with spin–orbit coupling, in the projected form, by second variation, summed by tetrahedra, without the spins' canting", "program": "dft", "known_error": "On 20 ferromagnetic metals in our tests, given their measured structures and orders, it had the measured easy direction for 16 and the anisotropy constant within a factor of two for 10, but another order can reverse its sign. r²SCAN has no unique form for spins that can tilt. On 60 random magnets with small cells, in the DFT code but with smearing, older PAW data and coarser k-meshes, the spin–orbit part in its multicollinear form, which we trust less, differed from the projected form's by a median of 21%, and had the other sign for 6."}, "notes": ["The anisotropy is for 0 K, and includes the dipolar energy. We haven't tested the orbital moments against measurements.", "An element's sites are numbered as they come in the structure."], "caution": "Some of these results are doubtful; see the notes after them.", "structure": {"cell": {"a": 3.688, "c": 10.982}, "sites": [["Sc", "2g", 0, 0, 0.3341], ["Ni", "1c", 0.5, 0.5, 0], ["Ni", "2e", 0, 0.5, 0.5], ["Ni", "2h", 0.5, 0.5, 0.3314], ["Ni", "4i", 0, 0.5, 0.1667], ["Sn", "1a", 0, 0, 0]], "relaxed_in": "r²SCAN", "starting_structure": "a calculated one from the Alexandria database"}, "values": {"anisotropy_constant_MJ_per_m3": 0.028, "anisotropy_energy_meV_per_magnetic_atom": 0.0033, "easy_axis": "c", "direction_is_clear_of_the_k_point_error": false, "spin_magnetisation_T": 0.11, "orbital_moments_μB": {"spins along c": {"Ni1": 0.003, "Ni2": 0.019, "Ni3": 0.015, "Ni4": 0.016}, "spins along a": {"Ni1": 0.006, "Ni2": 0.017, "Ni3": 0.021, "Ni4": 0.013}}}, "ground_state": {"method": "r²SCAN", "program": "dft", "energy_above_hull_meV_per_atom": 41, "magnetic_order": "ferromagnetic", "kind_of_order_is_decided_in_this_method": false}, "notes_on_the_results": {"notes": ["Spin–orbit coupling is added to the collinear state by second variation. In r²SCAN the spin moments within atomic spheres are Sc −0.08, Ni1 0.09, Ni2 0.28, Ni3 0.29, Ni4 0.20 μB.", "The easy axis comes out as c. Spins at right angles to it, along a, cost 0.0033 meV per magnetic atom more, so K = 0.0284 MJ/m³, to within about 0.0203 from the k-points and how they are summed. K is too near its error, so which direction is easier isn't settled.", "In meV per magnetic atom, the energy along a less that along c is made of +0.0007 from spin–orbit coupling in second variation with smearing, +0.0026 from removing the smearing and +0.0000 from the dipolar fields between the atoms (without a sample's shape). Half the change in each element's spin–orbit energy is Sc −0.0001, Ni +0.0017, Sn −0.0010. That splits what two elements cause together equally between them, and would add up to the first part if second order were exact. The shares leave out what removing the smearing adds, so they are at best a rough guide to which element causes the anisotropy.", "Orbital moments are means over a site's atoms, projected on orthogonalised (Löwdin) atomic orbitals, in second variation, and positive where parallel to the atom's spin.", "The anisotropy field 2|K|/M would be 0.64 T and the hardness 1.68, but no field, magnetic hardness or energy product is given as a value, since K's sign isn't settled.", "The dipolar part is summed over the spin density of the run without spin–orbit coupling. It leaves out each atom's field on itself, taking an atom to be all the points that lie nearest to it.", "In its projected form, r²SCAN sees the spin density only along the direction that is being tested, so a tilt of the spins away from that direction has no exchange field. Symmetry lets the spins cant when they lie along some of these directions. The projected form leaves out the energy of that canting, which can exceed the whole anisotropy, and reverse its sign.", "The finest k-mesh has 2,304 points. The directions' energies are summed on it by tetrahedra, which have no smearing but converge more slowly with the k-mesh. The density, the spin and orbital moments and the elements' shares have a Gaussian smearing of 0.1 eV. The PAW data and the cutoff, of 528 eV, are the defaults of the DFT code.", "The remaining notes are on the crystal's structure and ground state.", "The magnetic order is undecided, since the lowest states are too close to rank with confidence. DFT often gives a metal weak moments that the real one lacks, so this one's may not be real."]}, "run_times": {"this_property": ["r²SCAN single point (12 atoms, 288 k-points, spin-polarised): 23 s on 4 vCPUs (Intel Xeon).", "NumPy and SciPy, dipolar sum over the spin density: 5 s on 4 vCPUs (Intel Xeon).", "r²SCAN single point with force-theorem magnetic anisotropy, continued from the converged state (12 atoms, 288 k-points, 2,304-point k-mesh for the non-self-consistent bands, spin-polarised): 4.9 min on 4 vCPUs (Intel Xeon).", "Together these used 22 vCPU-minutes."]}}